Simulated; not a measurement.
{"formula": "BP", "space_group": "F-43m", "property": "relaxed structure and ground state", "method": {"name": "optB88-vdW", "program": "VASP 6.6.1", "in_general": "The crystal is relaxed with density functional theory in VASP, a plane-wave PAW code, using optB88-vdW, a nonlocal van der Waals functional, with spin. DFT starts from a learned potential's guess (PET-MAD or PET-OMat) where that lies near the starting structure, and from the starting structure too where the guess goes far. A few collinear magnetic orders are tried wherever a moment survives, and the relaxation keeps the starting symmetry unless such an order lowers it. All this is at 0 K, for perfectly ordered crystals, without zero-point energy, spin–orbit coupling or a Hubbard U. VASP gives the energies, forces and stresses, and our own optimiser moves the atoms and the cell, with the stress corrected for the finite cutoff."}, "structure": {"cell": {"a": 4.553}, "sites": [["B", "4a", 0, 0, 0], ["P", "4c", 0.25, 0.25, 0.25]], "relaxed_in": "optB88-vdW", "starting_structure": "a measured one from the Crystallography Open Database", "before_relaxation": {"space_group": "F-43m", "cell": {"a": 4.55}, "sites": [["B", "4a", 0, 0, 0], ["P", "4c", 0.25, 0.25, 0.25]]}}, "values": {"volume_Å3_per_atom": 11.8, "density_g_per_cm3": 2.94, "formation_energy_eV_per_atom": -0.456, "band_gap_eV": 1.4, "least_direct_gap_eV": 3.48, "magnetic_order": "none"}, "measured": ["Measured at an unlisted temperature: a = 4.538 Å (Wyckoff, Crystal Structures, volume 1, 1963; COD 9008835). The relaxed volume is 1.0% larger.", "The calculation began from the structure of COD 1541726 (Nature (London) 179, 1075, 1957)."], "notes_on_the_results": {"notes": ["Relaxed BP: space group F-43m, 2 atoms in the primitive cell, 11.80 Å³ per atom, 2.94 g/cm³", "Neighbours: B has 4 P at 1.97 Å. P has 4 B at 1.97 Å.", "Formation energy: −0.456 eV per atom, from α-rhombohedral B (space group R-3m) and black P (space group Cmce; measured enthalpies start from red P or else from white P, which lies higher).", "Magnetism: no moments survive from a start with parallel spins.", "Band gap (optB88-vdW): 1.40 eV, indirect, from Γ to a point near k = (0.82, 0, 0). The least direct gap is 3.48 eV, at Γ. Here k is in the reciprocal axes of the conventional cell."]}, "run_times": {"this_calculation": ["VASP, optB88-vdW single point, 2 runs (2 atoms): 6 s (9×9×9 k-mesh) and 7 s (6×6×6 k-mesh, spin-polarised, light settings) on 16 vCPUs.", "The learned potential PET-OMat, finite-difference Hessian to precondition DFT's relaxation (2 atoms): 7 s on 4 vCPUs (AMD EPYC).", "VASP, optB88-vdW relaxation (2 atoms, 6×6×6 k-mesh, 2 steps): 10 s on 16 vCPUs (Intel Xeon).", "VASP, optB88-vdW single point with band energies (2 atoms, 7×7×7 k-mesh, bands at 116 k-points): 14 s on 16 vCPUs (AMD EPYC).", "Together these used 10 vCPU-minutes."]}}